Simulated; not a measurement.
{"formula": "Sr3P2S8", "space_group": "P-3m1", "property": "relaxed structure and formation energy", "method": {"name": "r²SCAN", "program": "dft", "known_error": "On compounds other than oxides and halides in our tests, it missed measured formation enthalpies by 0.06 eV per atom and volumes by 1.6% on average. Its competing phases and elements may have used any of our builds. Put on one zero, their energies agreed within 0.13 meV per atom in nine of ten, but about one magnetic run in fifty ended in another state."}, "notes": ["A learned potential took the relaxation's first steps, and DFT finished it. No distortion of lower symmetry was looked for, except any that an order of spins or orbitals brings, so the crystal may be unstable against one.", "The hull is built from a list of measured and predicted phases of these elements, in the same method. Most of those were relaxed by a learned potential and then loosely by DFT, which in a few left the potential's cell as it was.", "A label such as Sr1 counts that element's sites, in the structure's order.", "The gap in r²SCAN is typically 20 to 30% too narrow, by our tests."], "structure": {"cell": {"a": 6.561, "c": 8.338}, "sites": [["Sr", "1a", 0, 0, 0], ["Sr", "2d", "1/3", "2/3", 0.3768], ["P", "2d", "1/3", "2/3", 0.789], ["S", "2d", "1/3", "2/3", 0.029], ["S", "6i", 0.1681, 0.8319, 0.6932]], "relaxed_in": "r²SCAN", "before_relaxation": {"source": "a guess, made by putting other elements into another crystal's structure, and relaxing or resizing it with learned potentials", "space_group": "P-3m1", "cell": {"a": 6.576, "c": 8.37}, "sites": [["Sr", "1a", 0, 0, 0], ["Sr", "2d", "1/3", "2/3", 0.3762], ["P", "2d", "1/3", "2/3", 0.7901], ["S", "2d", "1/3", "2/3", 0.0293], ["S", "6i", 0.1683, 0.8317, 0.6943]]}}, "values": {"formation_energy_eV_per_atom": -1.366, "energy_above_hull_meV_per_atom": 61, "cohesive_energy_eV_per_atom": 4.12, "band_gap_eV": 2.02, "gap_is_direct": false, "least_direct_gap_eV": 2.03, "density_g_per_cm3": 3.11, "volume_Å3_per_atom": 23.91, "magnetic_order": "none", "dimensions_of_bonding": 3, "is_polar": false, "nearest_neighbours_Å": {"P–S": 2.0, "Sr–S": 2.9}, "neighbours": {"Sr1": "12 S (6 at 3.19 and 6 at 3.80 Å) [distorted SrS₁₂ icosahedron]", "Sr2": "10 S (1 at 2.90, 3 at 3.24 and 6 at 3.33 Å)", "P": "4 S (1 at 2.00 and 3 at 2.04 Å)", "S1": "1 P at 2.00 Å and 4 Sr (1 at 2.90 and 3 at 3.80 Å)", "S2": "1 P at 2.04 Å and 4 Sr (1 at 3.19, 1 at 3.24 and 2 at 3.33 Å)"}, "shortest_distances_of_other_pairs_Å": {"Sr–P": 3.44}, "lowest_mixture_of_other_formulas": [{"formula": "Sr2P2S6", "space_group": "P2_1/c", "share_of_atoms": 0.769, "formation_energy_eV_per_atom": -1.326, "structure_is_from": "the Materials Project"}, {"formula": "SrS", "space_group": "Fm-3m", "share_of_atoms": 0.154, "formation_energy_eV_per_atom": -2.464, "structure_is_from": "the Materials Project"}, {"formula": "S", "share_of_atoms": 0.077}], "energy_above_that_mixture_meV_per_atom": 33}, "notes_on_the_results": {"notes": ["Through its 12 S, Sr1 shares faces with 6 Sr, edges with 6 Sr and 6 P, and corners with 6 Sr. Through its 10 S, Sr2 shares faces with 6 Sr and 1 P, edges with 3 P, and corners with 9 Sr and 1 P. Through its 4 S, P shares a face with 1 Sr, edges with 6 Sr, and a corner with 1 Sr.", "The formation energy is relative to fcc Sr (ferromagnetic in r²SCAN, unlike the real metal; the moments lower that metal by about 8 meV per Sr atom), black P (measured enthalpies usually start from red P or else from white P, which lies higher) and orthorhombic S₈.", "The crystal lies 61 meV per atom above another structure of this formula, one built by analogy with a form of Eu₃As₂S₈, in space group R-3c. That structure has a formation energy of −1.427 eV per atom and 26.5 Å³ per atom, and is listed with 26 atoms in its primitive cell. On its own mesh of k-points, that structure's gap is 3.3 eV in r²SCAN.", "The relaxed crystal is itself among the listed phases, one built by analogy with a form of Ba₃P₂S₈.", "No moments survive from a start with parallel spins.", "The band gap is indirect, from Γ to A. The least direct gap lies at A."]}, "run_times": {"relaxation_and_ground_state": ["The learned potential PET-MAD, first guess at the structure, which DFT may not use (13 atoms): 11 s on 4 vCPUs (AMD EPYC).", "r²SCAN single point, 2 runs (13 atoms): 10 s (36 k-points, spin-polarised) and 14 s (144 k-points) on 4 vCPUs (AMD EPYC).", "r²SCAN relaxation (13 atoms, 36 k-points, 5 steps): 11 s on 4 vCPUs (AMD EPYC).", "r²SCAN single point with band energies, 3 runs (13 atoms, 36 k-points): from 9 s (bands at 11 k-points) to 16 s (bands at 46 k-points) on 4 vCPUs (AMD EPYC), summing to 35 s.", "Together these used 5.4 vCPU-minutes."]}}